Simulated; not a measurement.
{"formula": "BaNi2Sn2", "space_group": "C2/m", "property": "Bader charges", "method": {"name": "r²SCAN, with Bader's analysis of the density", "program": "our DFT code", "known_error": "In our tests on over 100 crystals, our DFT code's and VASP's mean charges of an element differed by 0.01 e in the median, and by about 0.3 e at most, in perchlorates, where our DFT code's match a calculation with all the electrons."}, "notes": ["A Bader charge is not an oxidation state: in a salt it's usually smaller, and in an alloy it also counts how the atoms share the space.", "Our own script averages the atoms' charges, and gives any maximum of the density on a bond between two like atoms of a non-metal or metalloid to those atoms.", "Electrons between the atoms, as in an electride, count as an atom's unless the density has a maximum there.", "The values leave out spin–orbit coupling."], "values": {"mean_charges_e": {"Ba": 1.27, "Ni": -0.46, "Sn": -0.18}, "mean_basin_volumes_Å3": {"Ba": 27.3, "Ni": 17.2, "Sn": 27.6}}, "structure": {"cell": {"a": 6.332, "b": 6.634, "c": 6.158, "beta": 115.34}, "sites": [["Ba", "2a", 0, 0, 0], ["Ni", "4h", 0, 0.1959, 0.5], ["Sn", "4i", 0.3756, 0, 0.6773]], "relaxed_in": "r²SCAN", "starting_structure": "a calculated one from the Alexandria database"}, "ground_state": {"method": "r²SCAN", "program": "our DFT code", "energy_above_hull_meV_per_atom": 37, "magnetic_order": "none"}, "run_times": {"this_property": ["Our DFT code, r²SCAN single point with Bader charges (5 atoms, 768 k-points): 34 s on 4 vCPUs (AMD EPYC)."]}}